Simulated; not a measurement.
{"formula": "CuSbSe2", "space_group": "Pnma", "property": "point defect", "of": {"defect": "interstitial H"}, "method": {"name": "HSE06 supercell at one k-point, with the atoms held where r²SCAN+rVV10 left them after a search in PBEsol, and corrected for its size", "program": "VASP 6.6.1, with our DFT code for the band gap and the permittivities, and pydefect 0.10.1 for the correction", "known_error": "Hydrogen's levels were 0.09 eV from measured ones on average in eight semiconductors."}, "notes": ["Charges from +1 to −1 were calculated, in a supercell of 64 atoms whose images lie 10.2 Å apart. There, at one mean-value k-point, away from Γ, VASP relaxed 13 defect structures with PBEsol, and then, with r²SCAN+rVV10, the best at each charge that the defect held. A relaxation stops, often at its first step in the second functional, once it is predicted to gain under 4 meV more in the first or 8 meV in the second, and that gain is counted. One that runs out of steps may have up to 50 meV left. The size correction (after Kumagai and Oba) uses a static permittivity of 16 to 55 by axis.", "Only its likeliest places were calculated, so a lower one may have been missed. Only the nearest neighbours are listed, so longer bonds may be left out.", "The remaining notes are on the crystal's structure and ground state.", "r²SCAN+rVV10 puts Cu's and Ag's filled d levels too high, so such a compound's gap is typically 0.6 to 1.1 eV too narrow, and can close."], "caution": "Some of these results are doubtful; see the notes after them.", "structure": {"cell": {"a": 6.347, "b": 3.969, "c": 14.923}, "sites": [["Cu", "4c", 0.2462, 0.25, 0.1716], ["Sb", "4c", 0.2749, 0.25, 0.9404], ["Se", "4c", 0.1213, 0.25, 0.3236], ["Se", "4c", 0.3756, 0.25, 0.5972]], "relaxed_in": "r²SCAN+rVV10", "starting_structure": "a calculated one from the Materials Project"}, "values": {"host_band_gap_eV": 1.21, "stable_charges": null, "transition_levels": [{"charges": "+1/-1", "above_valence_band_eV": null, "below_conduction_band_eV": null}]}, "ground_state": {"method": "r²SCAN+rVV10", "program": "our DFT code", "energy_above_hull_meV_per_atom": 0, "magnetic_order": "none"}, "notes_on_the_results": {"notes": ["VASP then ran HSE06 on two of the defect's structures and on the perfect cell, with the atoms held. Those are the states that were stable in r²SCAN or might become so, and the hybrid hasn't tested any other charge. The valence-band top is the perfect cell's highest level, moved by r²SCAN's step from its k-point to the true top, and the gap of 1.2 eV is HSE06's by our DFT code. These values leave out spin–orbit coupling, which narrows the ground state's gap by 0.04 eV.", "As the Fermi level rises through the gap, the defect's charge seems to go from +1 to −1. (+1/−1) isn't settled: at a charge of 0, its hole might trap itself in so polar a crystal, and no distortion that would trap it was calculated. Whatever that state's energy, the charges +1 and −1 cross 0.60 eV above the valence-band top and 0.61 eV below the conduction-band bottom, so the acceptor level is at least that deep. The charge of +1 may not be stable at all, since the state at a charge of 0 may lie lower.", "Counting from the valence-band top, the study from r²SCAN+rVV10's energies, in the same gap, has (+1/−1) at 0.63 eV.", "At a charge of +1, it has 1 Se at 1.52 Å and 1 Cu at 1.79 Å. At a charge of −1, it has 1 Sb at 1.85 Å and 1 Se at 2.24 Å."]}, "run_times": {"this_property": ["Our DFT code, r²SCAN single point, 2 runs (16 atoms): 11 s (24 k-points) and 31 s (112 k-points) on 4 vCPUs (AMD EPYC).", "Our DFT code, r²SCAN single point with band energies, 3 runs (16 atoms, 72 k-points): from 9 s (bands at 32 k-points) to 17 s (bands at 95 k-points) on 16 vCPUs (AMD EPYC), summing to 36 s.", "Our DFT code, r²SCAN single point with band energies, 2 runs (16 atoms): 22 s (72 k-points, bands at 6 k-points) and 24 s (64 k-points, bands at 4 k-points) on 4 vCPUs (AMD EPYC).", "Our DFT code, HSE06 single point with band energies (16 atoms, 64 k-points, bands at 3 k-points): 3.3 min on 32 vCPUs (AMD EPYC).", "Our DFT code, HSE06 single point (16 atoms, 64 k-points): 2.2 min on 32 vCPUs (AMD EPYC).", "Our DFT code, r²SCAN DFPT Γ-point phonons, permittivity and Born charges with their ground state (16 atoms, 72 k-points, 200-point k-mesh for the density and further k-points of its own for the field's response): 6.0 min on 16 vCPUs (AMD EPYC).", "pydefect, finite-size charge corrections, 15 runs: 2 to 3 s each on 4 vCPUs (AMD EPYC), summing to 40 s.", "Its runs, timed or not, include those on the perfect crystal, and the semilocal search for the defect's structures."]}}